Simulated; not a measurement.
{"material": "Ni₄B₃ on InGaAs₂(001)", "family": "metallic compounds on III–V and II–VI semiconductors", "design": {"semiconductor": "InGaAs2", "face": "(001)", "contact": "Ni4B3"}, "name": "Ni₄B₃ on InGaAs₂(001)", "semiconductor": "InGaAs2", "semiconductor_face": "(001)", "contact": "Ni4B3", "contact_structure": "relaxed from COD 1510942", "contact_space_group": "C2/c", "spin": "none, so any magnetic order is left out", "terminating_element": null, "segregated_element": null, "method": "Periodic cells of alternating semiconductor and contact, each with two interfaces and its own orientation of the contact, which takes the strain. The learned potential PET-MAD chose each cell's endings and arrangement. Our DFT code then relaxed all but the semiconductor's middle in r²SCAN (PAW, 480 eV). A barrier joins r²SCAN's Fermi level to the bulk's HSE06 band edges through the electrostatic potential in that middle, with spin–orbit coupling in the valence edge. It and the interface energy are means of the cell's two interfaces. The interface energy is against the bulk semiconductor and the strained contact, whose strain energy is the learned potential's, at the chemical potentials given, which are in the middle of any range that is left free, and against the pure element for any added atoms. That with no reservoir has each cell at the potentials that favour it least, of those that the two crystals allow with the difference between the two mixed elements held as given. A relaxation has settled once its forces are under 0.12 eV/Å and the next step promises under 0.03 eV, or once they are under 0.35 eV/Å and two steps have gained under 0.03 eV.", "check_against_measurements": {"summary": "This method failed its comparison with measurements on such contacts. Against 47 published barriers of cleanly laid contacts on III–V crystals, nearly all pure metals and two on an antimony-covered face, it was 0.30 eV off (root mean square), and 0.19 eV too low on average. The difference between two contacts on one crystal was 0.22 eV off, which is worse than the 0.17 eV of predicting none, though the difference between two semiconductors under one metal did beat that. These compounds, the ordered alloys and interface energies are unchecked. So these values are this method's, and aren't known to be a real contact's.", "properties": {}}, "notes": ["arsenic's chemical potential is against its layers as r²SCAN relaxed them, which lie much further apart than in grey arsenic", "every interface is clean and at 0 K; the search lets the outer 3 to 4 Å of each crystal mix, which for a reactive metal can take up most or all of the contact, as that may be only 11 Å thick", "the search is short and can miss the lowest arrangement, and the barriers have no image lowering or band bending", "the k-mesh is shifted to leave out the zone's centre, so states at a band's very edge aren't sampled; a negative barrier means that the Fermi level lies in the band, and its size is rough", "VASP supplied the band edges' small steps from the k-mesh to the true extrema, and the spin–orbit shift", "the two mixed elements' chemical potentials differ as the energies of formation of InAs and GaAs do, or as nearly as the contact allows", "InGaAs₂ is an ordered crystal, which stands for the alloy with equal parts"], "caution": "Some of these results are doubtful; see the notes after them.", "electron_barrier_eV": 0.11, "hole_barrier_eV": 0.41, "hse06_band_gap_eV": 0.52, "interface_energy_J_per_m2": 1.3, "interface_energy_with_no_reservoir_J_per_m2": 1.6, "values_are": "means over the cells", "cells_without_a_result": 0, "barrier_standard_error_eV": 0.16, "barrier_standard_error_is": "from these cells' scatter", "chemical_potentials_against_the_elements_eV": {"In": -0.36, "Ga": -0.49, "As": -0.36, "Ni": -0.24, "B": -0.33}, "cells": [{"contact_face": "(001)", "contact_strains_percent": [1.7, -5.0], "area_angstrom2": 103.5, "formula": "As47B84Ga23In24Ni128", "electron_barrier_eV": 0.27, "hole_barrier_eV": 0.25, "interface_energy_J_per_m2": 1.27, "depth_of_the_deepest_atom_whose_bonding_differs_from_the_bulks_angstrom": 4.3, "k_mesh": [4, 2, 1], "largest_force_eV_per_angstrom": 0.053, "relaxation_settled": true, "thickest_mixed_layer_angstrom": 0.5, "contact_atoms": 212, "contact_atoms_over_3.6_angstrom_from_the_semiconductors": 147, "structure_from_the_learned_potential": {"lattice_angstrom": [[4.154, 8.308, 0.0], [-8.308, 8.308, 0.0], [3.599, -2.567, 40.18]], "species": ["Ni", "Ni", "Ni", "Ni", "Ni", "Ni", "Ni", "B", "B", "B", "B", "B", "B", "B", "Ni", "Ni", "Ni", "Ni", "Ni", "Ni", "Ni", "B", "B", "B", "B", "B", "B", "B", "Ni", "Ni", "Ni", "Ni", "Ni", "Ni", "Ni", "Ni", "Ni", "Ni", "Ni", "Ni", "Ni", "Ni", "As", "As", "As", "As", "As", "In", "In", "In", "In", "In", "As", "As", "As", "As", "As", "As", "In", "Ga", "Ga", "Ga", "Ga", "Ga", "Ga", "As", "As", "As", "As", "As", "As", "In", "In", "In", "In", "In", "In", "As", "As", "As", "As", "As", "As", "Ga", "Ga", "Ga", "Ga", "Ga", "Ga", "As", "As", "As", "As", "As", "As", "In", "In", "In", "In", "In", "In", "As", "As", "As", "As", "As", "As", "Ga", "Ga", "Ga", "Ga", "Ga", "Ga", "As", "As", "As", "As", "As", "As", "In", "In", "In", "In", "In", "In", "As", "As", "As", "As", "Ni", "Ni", "Ga", "Ga", "Ga", "As", "As", "Ga", "Ga", "Ni", "Ni", "Ni", "Ni", "Ni", "Ni", "Ni", "Ni", "Ni", "Ni", "Ni", "Ni", "Ni", "B", "B", "B", "B", "B", "B", "Ni", "B", "Ni", "Ni", "Ni", "Ni", "Ni", "Ni", "Ni", "B", "B", "B", "B", "B", "B", "B", "Ni", "Ni", "Ni", "Ni", "Ni", "Ni", "Ni", "B", "B", "B", "B", "B", "B", "B", "Ni", "Ni", "Ni", "Ni", "Ni", "Ni", "Ni", "Ni", "Ni", "Ni", "Ni", "Ni", "Ni", "Ni", "B", "B", "B", "B", "B", "B", "B", "Ni", "Ni", "Ni", "Ni", "Ni", "Ni", "Ni", "B", "B", "B", "B", "B", "B", "B", "Ni", "Ni", "Ni", "Ni", "Ni", "Ni", "Ni", "B", "B", "B", "B", "B", "B", "B", "Ni", "Ni", "Ni", "Ni", "Ni", "Ni", "Ni", "Ni", "Ni", "Ni", "Ni", "Ni", "Ni", "Ni", "B", "B", "B", "B", "B", "B", "B", "Ni", "Ni", "Ni", "Ni", "Ni", "Ni", "Ni", "B", "B", "B", "B", "B", "B", "B", "Ni", "Ni", "Ni", "Ni", "Ni", "Ni", "Ni", "B", "B", "B", "B", "B", "B", "B", "Ni", "Ni", "Ni", "Ni", "Ni", "Ni", "Ni", "Ni", "Ni", "Ni", "Ni", "Ni", "Ni", "Ni", "B", "B", "B", "B", "B", "B", "B"], "cartesian_positions_angstrom": [[0.714, 5.978, -15.366], [-0.466, 0.052, -15.332], [-4.043, 7.159, -15.333], [-2.267, 3.593, -15.345], [-2.861, 13.082, -15.313], [-1.08, 9.539, -15.323], [-5.828, 10.732, -15.293], [1.839, 7.569, -14.912], [-1.147, 5.196, -14.93], [-5.902, 6.385, -14.876], [0.05, 11.126, -14.881], [-7.648, 9.948, -14.826], [-2.93, 8.756, -14.849], [-4.697, 12.324, -14.824], [0.282, 3.622, -14.692], [-6.25, 8.38, -14.675], [1.467, 9.543, -14.679], [-1.501, 7.165, -14.689], [-5.047, 14.297, -14.666], [-4.481, 4.797, -14.694], [-3.301, 10.716, -14.642], [1.626, 6.335, -13.536], [-1.362, 3.972, -13.542], [-1.964, 13.432, -13.5], [-0.156, 9.884, -13.488], [-3.129, 7.521, -13.483], [-7.87, 8.697, -13.463], [-4.892, 11.081, -13.451], [-0.799, 2.018, -13.231], [-3.187, 15.056, -13.225], [-6.173, 12.694, -13.228], [-4.394, 9.109, -13.207], [0.367, 7.944, -13.184], [-2.638, 5.543, -13.233], [-1.416, 11.462, -13.268], [2.841, 7.878, -13.065], [-0.148, 5.556, -13.102], [-4.872, 6.683, -13.043], [-3.089, 3.127, -13.026], [-1.91, 9.077, -13.034], [-3.69, 12.611, -12.99], [-6.629, 10.274, -12.912], [1.66, 9.404, -11.888], [-1.428, 7.137, -11.922], [0.36, 3.649, -11.885], [-4.441, 4.665, -11.899], [-6.09, 8.232, -11.835], [-4.995, 14.218, -11.436], [-2.987, 10.632, -11.327], [-6.49, 10.37, -10.078], [-1.764, 5.562, -9.72], [-2.421, 2.771, -9.737], [-4.146, 10.42, -8.888], [-3.923, 6.245, -8.389], [-4.194, 14.503, -8.877], [-0.512, 10.427, -8.666], [-0.19, 2.07, -8.488], [0.511, 6.22, -8.69], [-1.77, 14.43, -9.952], [-0.073, 12.352, -7.172], [-4.106, 8.402, -7.26], [-4.16, 12.463, -7.421], [-0.053, -0.048, -7.281], [0.09, 4.26, -7.225], [-0.003, 8.313, -7.411], [-2.172, 12.478, -5.909], [-6.234, 8.312, -5.966], [2.164, 4.136, -5.917], [2.039, 8.295, -5.926], [-2.059, 4.147, -5.907], [-2.037, 8.329, -5.919], [-2.077, 10.385, -4.323], [-2.077, 14.54, -4.323], [-6.231, 10.385, -4.323], [2.077, 6.231, -4.323], [2.077, 10.385, -4.323], [-2.077, 6.231, -4.323], [0.0, 10.385, -2.726], [-4.154, 6.231, -2.726], [-4.154, 10.385, -2.726], [-4.154, 14.54, -2.726], [0.0, 2.077, -2.726], [0.0, 6.231, -2.726], [0.0, 12.462, -1.363], [-4.154, 8.308, -1.363], [-4.154, 12.462, -1.363], [0.0, 0.0, -1.363], [0.0, 4.154, -1.363], [0.0, 8.308, -1.363], [-2.077, 12.462, 0.0], [-6.231, 8.308, 0.0], [2.077, 4.154, 0.0], [2.077, 8.308, 0.0], [-2.077, 4.154, 0.0], [-2.077, 8.308, 0.0], [-2.077, 10.385, 1.597], [-2.077, 14.54, 1.597], [-6.231, 10.385, 1.597], [2.077, 6.231, 1.597], [2.077, 10.385, 1.597], [-2.077, 6.231, 1.597], [0.0, 10.385, 3.195], [-4.154, 6.231, 3.195], [-4.154, 10.385, 3.195], [-4.154, 14.54, 3.195], [0.0, 2.077, 3.195], [0.0, 6.231, 3.195], [0.0, 12.462, 4.557], [-4.154, 8.308, 4.557], [-4.154, 12.462, 4.557], [0.0, 0.0, 4.557], [0.0, 4.154, 4.557], [0.0, 8.308, 4.557], [-2.068, 12.408, 5.87], [-6.225, 8.369, 5.944], [2.137, 4.228, 5.981], [2.023, 8.302, 5.911], [-2.076, 4.202, 5.987], [-2.104, 8.222, 5.939], [-5.685, 6.209, 7.334], [-2.669, 10.316, 7.42], [-2.823, 6.226, 7.539], [1.902, 10.4, 7.506], [-5.63, 10.431, 7.562], [2.205, 6.333, 7.687], [-0.084, 0.578, 8.74], [-0.438, 10.147, 8.952], [0.844, 3.937, 9.126], [-3.012, 13.36, 9.271], [-6.824, 10.156, 9.948], [2.811, 7.366, 9.977], [-1.024, 2.436, 10.162], [-5.516, 13.253, 10.355], [0.643, 8.288, 10.356], [-2.331, 6.021, 10.37], [-4.09, 9.602, 10.398], [-1.048, 12.008, 10.393], [-7.045, 7.215, 10.454], [0.655, 3.92, 11.491], [-0.591, 9.938, 11.557], [-0.051, 0.533, 11.532], [-3.559, 7.59, 11.573], [-1.82, 4.057, 11.605], [-5.304, 11.164, 11.614], [-2.383, 13.496, 11.633], [1.215, 6.338, 11.63], [-5.8, 8.714, 11.776], [-4.025, 5.195, 11.822], [-1.11, 7.48, 11.808], [-2.881, 11.072, 11.922], [1.864, 9.95, 12.015], [2.377, 7.954, 12.002], [-7.066, 10.337, 12.031], [-0.527, 5.533, 12.063], [-5.29, 6.766, 12.082], [-2.338, 9.124, 12.065], [0.607, 11.53, 12.091], [-4.618, 14.68, 12.146], [-4.157, 12.693, 12.159], [-0.343, 2.407, 13.214], [-0.997, 11.851, 13.233], [0.746, 8.255, 13.236], [-5.852, 12.966, 13.268], [-6.864, 7.132, 13.285], [-3.968, 9.417, 13.291], [-2.169, 5.898, 13.307], [-7.323, 9.078, 13.379], [-0.78, 4.328, 13.435], [-2.544, 7.87, 13.442], [0.389, 10.256, 13.444], [-1.348, 13.816, 13.452], [2.158, 6.695, 13.484], [-4.338, 11.425, 13.491], [3.307, 8.328, 13.865], [-1.433, 9.481, 13.885], [0.326, 5.924, 13.911], [-3.206, 13.066, 13.909], [-4.366, 7.084, 13.923], [-6.171, 10.619, 13.906], [-2.606, 3.542, 13.922], [-2.682, 6.751, 15.031], [-4.471, 10.302, 15.015], [2.045, 5.558, 15.009], [0.276, 9.123, 14.996], [-1.496, 12.69, 15.005], [-7.448, 7.964, 14.995], [-0.903, 3.192, 14.994], [-3.859, 5.175, 15.509], [-5.642, 8.733, 15.508], [0.885, 3.988, 15.489], [-0.894, 7.558, 15.501], [-2.678, 11.119, 15.482], [-4.463, 14.688, 15.474], [2.066, 9.929, 15.497], [-1.364, 5.145, 15.556], [-3.14, 8.708, 15.537], [-4.929, 12.268, 15.504], [1.598, 7.522, 15.495], [-0.188, 11.079, 15.497], [-6.116, 6.333, 15.533], [0.402, 1.594, 15.501], [-2.56, 3.583, 15.995], [-4.334, 7.146, 16.0], [-6.122, 10.706, 15.987], [0.412, 5.966, 15.997], [-1.368, 9.528, 15.983], [-3.153, 13.085, 15.986], [3.374, 8.345, 15.967], [-2.649, 6.793, 17.112], [-4.431, 10.36, 17.095], [2.1, 5.606, 17.089], [0.316, 9.168, 17.093], [-1.462, 12.722, 17.097], [-7.403, 7.988, 17.085], [-0.865, 3.223, 17.094], [-4.52, 6.026, 17.496], [-6.296, 9.59, 17.488], [0.224, 4.841, 17.481], [-1.55, 8.404, 17.488], [-3.33, 11.966, 17.487], [3.2, 7.215, 17.471], [1.422, 10.772, 17.491], [-3.092, 4.439, 17.774], [-4.876, 8.004, 17.77], [-6.659, 11.563, 17.762], [-0.13, 6.815, 17.775], [-1.91, 10.376, 17.763], [-3.69, 13.942, 17.756], [2.836, 9.181, 17.762], [-1.76, 7.216, 18.916], [-3.54, 10.777, 18.902], [2.985, 6.032, 18.898], [1.206, 9.587, 18.905], [-4.726, 4.839, 18.909], [-6.511, 8.404, 18.899], [0.017, 3.658, 18.902], [-1.27, 5.251, 19.354], [-3.048, 8.811, 19.344], [-4.83, 12.374, 19.333], [1.696, 7.624, 19.351], [-0.082, 11.183, 19.348], [-6.016, 6.437, 19.338], [0.509, 1.691, 19.34], [-3.562, 6.437, 19.425], [-5.343, 10.001, 19.409], [1.186, 5.252, 19.405], [-0.595, 8.812, 19.415], [-2.375, 12.374, 19.413], [-4.156, 15.935, 19.4], [-1.78, 2.876, 19.411], [-3.072, 4.47, 19.861], [-4.853, 8.036, 19.852], [1.672, 3.289, 19.847], [-0.105, 6.847, 19.862], [-1.885, 10.408, 19.852], [-3.668, 13.973, 19.845], [2.861, 9.22, 19.851], [-1.739, 7.256, 21.004], [-3.52, 10.812, 20.987], [3.007, 6.074, 20.988], [1.227, 9.63, 20.995], [-4.708, 4.875, 20.998], [-6.489, 8.442, 20.985], [0.04, 3.698, 20.992], [-0.322, 5.668, 21.281], [-2.105, 9.226, 21.273], [-3.882, 12.79, 21.257], [2.64, 8.042, 21.276], [0.866, 11.599, 21.283], [-5.067, 6.852, 21.264], [-6.851, 10.416, 21.266], [-2.187, 4.903, 21.672], [-3.961, 8.458, 21.663], [-5.747, 12.028, 21.652], [0.778, 7.278, 21.674], [-0.997, 10.829, 21.667], [-2.777, 14.397, 21.656], [-0.407, 1.342, 21.659], [-2.278, 8.106, 22.787], [-4.057, 11.669, 22.752], [2.466, 6.916, 22.774], [0.682, 10.472, 22.779], [-5.244, 5.734, 22.769], [-7.03, 9.29, 22.76], [-0.502, 4.545, 22.774], [-3.462, 6.548, 23.246], [-5.246, 10.108, 23.23], [1.281, 5.362, 23.249], [-0.502, 8.92, 23.271], [-2.272, 12.482, 23.235], [-4.062, 16.042, 23.249], [-1.692, 2.985, 23.244], [-0.974, 6.517, 23.281], [-2.752, 10.071, 23.261], [-4.529, 13.64, 23.252], [1.992, 8.886, 23.265], [-3.939, 4.136, 23.276], [-5.718, 7.702, 23.25], [0.808, 2.953, 23.259], [-2.153, 4.944, 23.764], [-3.928, 8.496, 23.759], [-5.709, 12.072, 23.733], [0.811, 7.318, 23.77], [-0.967, 10.872, 23.763], [-2.736, 14.441, 23.748], [-0.375, 1.384, 23.745]]}, "structure_relaxed_in_r2scan": {"lattice_angstrom": [[4.154, 8.308, 0.0], [-8.308, 8.308, 0.0], [3.59, -2.55, 40.194]], "species": ["Ni", "Ni", "Ni", "Ni", "Ni", "Ni", "Ni", "B", "B", "B", "B", "B", "B", "B", "Ni", "Ni", "Ni", "Ni", "Ni", "Ni", "Ni", "B", "B", "B", "B", "B", "B", "B", "Ni", "Ni", "Ni", "Ni", "Ni", "Ni", "Ni", "Ni", "Ni", "Ni", "Ni", "Ni", "Ni", "Ni", "As", "As", "As", "As", "As", "In", "In", "In", "In", "In", "As", "As", "As", "As", "As", "As", "In", "Ga", "Ga", "Ga", "Ga", "Ga", "Ga", "As", "As", "As", "As", "As", "As", "In", "In", "In", "In", "In", "In", "As", "As", "As", "As", "As", "As", "Ga", "Ga", "Ga", "Ga", "Ga", "Ga", "As", "As", "As", "As", "As", "As", "In", "In", "In", "In", "In", "In", "As", "As", "As", "As", "As", "As", "Ga", "Ga", "Ga", "Ga", "Ga", "Ga", "As", "As", "As", "As", "As", "As", "In", "In", "In", "In", "In", "In", "As", "As", "As", "As", "Ni", "Ni", "Ga", "Ga", "Ga", "As", "As", "Ga", "Ga", "Ni", "Ni", "Ni", "Ni", "Ni", "Ni", "Ni", "Ni", "Ni", "Ni", "Ni", "Ni", "Ni", "B", "B", "B", "B", "B", "B", "Ni", "B", "Ni", "Ni", "Ni", "Ni", "Ni", "Ni", "Ni", "B", "B", "B", "B", "B", "B", "B", "Ni", "Ni", "Ni", "Ni", "Ni", "Ni", "Ni", "B", "B", "B", "B", "B", "B", "B", "Ni", "Ni", "Ni", "Ni", "Ni", "Ni", "Ni", "Ni", "Ni", "Ni", "Ni", "Ni", "Ni", "Ni", "B", "B", "B", "B", "B", "B", "B", "Ni", "Ni", "Ni", "Ni", "Ni", "Ni", "Ni", "B", "B", "B", "B", "B", "B", "B", "Ni", "Ni", "Ni", "Ni", "Ni", "Ni", "Ni", "B", "B", "B", "B", "B", "B", "B", "Ni", "Ni", "Ni", "Ni", "Ni", "Ni", "Ni", "Ni", "Ni", "Ni", "Ni", "Ni", "Ni", "Ni", "B", "B", "B", "B", "B", "B", "B", "Ni", "Ni", "Ni", "Ni", "Ni", "Ni", "Ni", "B", "B", "B", "B", "B", "B", "B", "Ni", "Ni", "Ni", "Ni", "Ni", "Ni", "Ni", "B", "B", "B", "B", "B", "B", "B", "Ni", "Ni", "Ni", "Ni", "Ni", "Ni", "Ni", "Ni", "Ni", "Ni", "Ni", "Ni", "Ni", "Ni", "B", "B", "B", "B", "B", "B", "B"], "cartesian_positions_angstrom": [[0.714, 5.973, -15.369], [-0.465, 0.051, -15.344], [-4.051, 7.164, -15.336], [-2.278, 3.607, -15.357], [-2.858, 13.08, -15.317], [-1.084, 9.542, -15.328], [-5.83, 10.722, -15.297], [1.846, 7.553, -14.918], [-1.131, 5.175, -14.923], [-5.893, 6.366, -14.885], [0.049, 11.111, -14.895], [-7.645, 9.925, -14.841], [-2.925, 8.744, -14.858], [-4.697, 12.314, -14.847], [0.289, 3.607, -14.696], [-6.247, 8.353, -14.669], [1.477, 9.535, -14.678], [-1.5, 7.152, -14.687], [-5.035, 14.303, -14.645], [-4.484, 4.787, -14.688], [-3.3, 10.715, -14.626], [1.624, 6.341, -13.521], [-1.347, 3.963, -13.519], [-1.966, 13.423, -13.478], [-0.146, 9.879, -13.48], [-3.125, 7.511, -13.468], [-7.868, 8.686, -13.45], [-4.9, 11.077, -13.452], [-0.782, 2.002, -13.235], [-3.18, 15.052, -13.186], [-6.176, 12.685, -13.238], [-4.382, 9.097, -13.233], [0.373, 7.935, -13.178], [-2.626, 5.527, -13.241], [-1.404, 11.466, -13.229], [2.831, 7.891, -13.076], [-0.141, 5.558, -13.112], [-4.884, 6.685, -13.054], [-3.09, 3.127, -13.067], [-1.9, 9.069, -13.048], [-3.696, 12.604, -13.02], [-6.627, 10.276, -12.927], [1.643, 9.43, -11.898], [-1.442, 7.123, -11.926], [0.323, 3.643, -11.885], [-4.39, 4.663, -11.874], [-6.097, 8.254, -11.823], [-5.008, 14.211, -11.419], [-2.925, 10.621, -11.275], [-6.495, 10.355, -10.069], [-1.782, 5.574, -9.72], [-2.415, 2.793, -9.763], [-4.153, 10.408, -8.874], [-3.934, 6.254, -8.371], [-4.178, 14.513, -8.861], [-0.506, 10.412, -8.676], [-0.199, 2.078, -8.476], [0.505, 6.222, -8.691], [-1.768, 14.448, -9.97], [-0.08, 12.347, -7.182], [-4.117, 8.401, -7.243], [-4.162, 12.461, -7.416], [-0.046, -0.047, -7.27], [0.08, 4.272, -7.222], [-0.005, 8.302, -7.417], [-2.171, 12.477, -5.906], [-6.24, 8.314, -5.952], [2.156, 4.139, -5.913], [2.036, 8.299, -5.925], [-2.07, 4.149, -5.909], [-2.037, 8.326, -5.917], [-2.077, 10.385, -4.323], [-2.077, 14.54, -4.323], [-6.231, 10.385, -4.323], [2.077, 6.231, -4.323], [2.077, 10.385, -4.323], [-2.077, 6.231, -4.323], [0.0, 10.385, -2.726], [-4.154, 6.231, -2.726], [-4.154, 10.385, -2.726], [-4.154, 14.54, -2.726], [0.0, 2.077, -2.726], [0.0, 6.231, -2.726], [0.0, 12.462, -1.363], [-4.154, 8.308, -1.363], [-4.154, 12.462, -1.363], [0.0, 0.0, -1.363], [0.0, 4.154, -1.363], [0.0, 8.308, -1.363], [-2.077, 12.462, 0.0], [-6.231, 8.308, 0.0], [2.077, 4.154, 0.0], [2.077, 8.308, 0.0], [-2.077, 4.154, 0.0], [-2.077, 8.308, 0.0], [-2.077, 10.385, 1.597], [-2.077, 14.54, 1.597], [-6.231, 10.385, 1.597], [2.077, 6.231, 1.597], [2.077, 10.385, 1.597], [-2.077, 6.231, 1.597], [0.0, 10.385, 3.195], [-4.154, 6.231, 3.195], [-4.154, 10.385, 3.195], [-4.154, 14.54, 3.195], [0.0, 2.077, 3.195], [0.0, 6.231, 3.195], [0.0, 12.462, 4.557], [-4.154, 8.308, 4.557], [-4.154, 12.462, 4.557], [0.0, 0.0, 4.557], [0.0, 4.154, 4.557], [0.0, 8.308, 4.557], [-2.076, 12.406, 5.868], [-6.234, 8.365, 5.937], [2.126, 4.223, 5.972], [2.033, 8.332, 5.893], [-2.074, 4.212, 5.983], [-2.096, 8.223, 5.946], [-5.659, 6.211, 7.342], [-2.69, 10.318, 7.438], [-2.817, 6.222, 7.574], [1.898, 10.416, 7.524], [-5.623, 10.414, 7.565], [2.198, 6.348, 7.663], [-0.118, 0.556, 8.716], [-0.431, 10.159, 8.94], [0.891, 3.862, 9.135], [-3.062, 13.391, 9.265], [-6.796, 10.045, 9.952], [2.79, 7.37, 9.982], [-0.982, 2.443, 10.16], [-5.559, 13.253, 10.361], [0.633, 8.29, 10.352], [-2.331, 6.017, 10.345], [-4.071, 9.597, 10.406], [-1.051, 12.008, 10.395], [-6.994, 7.265, 10.408], [0.659, 3.912, 11.542], [-0.586, 9.941, 11.574], [-0.045, 0.52, 11.555], [-3.544, 7.583, 11.582], [-1.816, 4.064, 11.591], [-5.298, 11.158, 11.627], [-2.389, 13.515, 11.621], [1.197, 6.339, 11.65], [-5.793, 8.716, 11.814], [-4.023, 5.199, 11.792], [-1.121, 7.479, 11.802], [-2.881, 11.09, 11.917], [1.867, 9.955, 12.007], [2.383, 7.949, 11.993], [-7.06, 10.319, 12.026], [-0.531, 5.53, 12.065], [-5.285, 6.765, 12.07], [-2.338, 9.13, 12.051], [0.621, 11.53, 12.078], [-4.624, 14.681, 12.116], [-4.145, 12.695, 12.145], [-0.34, 2.396, 13.222], [-0.988, 11.864, 13.209], [0.751, 8.255, 13.228], [-5.839, 12.972, 13.258], [-6.875, 7.122, 13.285], [-3.959, 9.427, 13.28], [-2.177, 5.893, 13.291], [-7.314, 9.086, 13.392], [-0.775, 4.33, 13.447], [-2.54, 7.878, 13.456], [0.393, 10.262, 13.446], [-1.348, 13.836, 13.439], [2.165, 6.701, 13.486], [-4.34, 11.434, 13.489], [3.316, 8.318, 13.866], [-1.42, 9.48, 13.88], [0.333, 5.92, 13.914], [-3.193, 13.048, 13.899], [-4.362, 7.089, 13.923], [-6.162, 10.625, 13.912], [-2.594, 3.526, 13.913], [-2.66, 6.739, 15.02], [-4.448, 10.299, 15.011], [2.069, 5.554, 15.006], [0.303, 9.115, 14.993], [-1.475, 12.686, 14.995], [-7.426, 7.957, 14.995], [-0.884, 3.185, 14.994], [-3.842, 5.174, 15.523], [-5.626, 8.739, 15.52], [0.899, 3.994, 15.505], [-0.879, 7.564, 15.52], [-2.661, 11.12, 15.503], [-4.445, 14.689, 15.489], [2.084, 9.935, 15.518], [-1.357, 5.135, 15.522], [-3.132, 8.696, 15.499], [-4.916, 12.258, 15.484], [1.61, 7.517, 15.476], [-0.181, 11.072, 15.463], [-6.104, 6.323, 15.513], [0.412, 1.584, 15.49], [-2.552, 3.586, 15.985], [-4.325, 7.149, 15.987], [-6.111, 10.708, 15.978], [0.423, 5.966, 15.983], [-1.361, 9.529, 15.97], [-3.14, 13.085, 15.973], [3.387, 8.343, 15.958], [-2.628, 6.792, 17.1], [-4.411, 10.351, 17.094], [2.124, 5.595, 17.082], [0.334, 9.167, 17.088], [-1.437, 12.711, 17.087], [-7.378, 7.976, 17.08], [-0.841, 3.213, 17.09], [-4.482, 6.005, 17.474], [-6.261, 9.57, 17.473], [0.263, 4.824, 17.463], [-1.51, 8.384, 17.476], [-3.288, 11.943, 17.47], [3.24, 7.191, 17.451], [1.465, 10.752, 17.477], [-3.073, 4.414, 17.776], [-4.861, 7.978, 17.775], [-6.645, 11.542, 17.764], [-0.115, 6.791, 17.778], [-1.893, 10.351, 17.769], [-3.67, 13.916, 17.758], [2.853, 9.154, 17.765], [-1.764, 7.219, 18.914], [-3.545, 10.779, 18.905], [2.98, 6.037, 18.897], [1.2, 9.591, 18.904], [-4.733, 4.843, 18.906], [-6.516, 8.406, 18.902], [0.009, 3.664, 18.903], [-1.278, 5.263, 19.393], [-3.057, 8.825, 19.382], [-4.84, 12.388, 19.365], [1.687, 7.639, 19.39], [-0.092, 11.198, 19.384], [-6.025, 6.45, 19.38], [0.501, 1.704, 19.374], [-3.567, 6.432, 19.386], [-5.349, 9.997, 19.384], [1.182, 5.248, 19.374], [-0.599, 8.809, 19.389], [-2.381, 12.369, 19.385], [-4.162, 15.93, 19.371], [-1.786, 2.872, 19.381], [-3.077, 4.477, 19.862], [-4.856, 8.041, 19.858], [1.668, 3.295, 19.85], [-0.11, 6.852, 19.868], [-1.889, 10.414, 19.86], [-3.674, 13.979, 19.852], [2.855, 9.226, 19.856], [-1.768, 7.281, 21.002], [-3.544, 10.837, 20.991], [2.982, 6.1, 20.992], [1.203, 9.659, 20.999], [-4.731, 4.903, 20.999], [-6.511, 8.464, 20.99], [0.019, 3.724, 20.993], [-0.369, 5.693, 21.297], [-2.144, 9.25, 21.294], [-3.929, 12.813, 21.274], [2.592, 8.069, 21.295], [0.819, 11.624, 21.299], [-5.112, 6.876, 21.289], [-6.892, 10.439, 21.278], [-2.219, 4.912, 21.681], [-3.99, 8.467, 21.672], [-5.774, 12.037, 21.663], [0.748, 7.287, 21.686], [-1.026, 10.84, 21.684], [-2.804, 14.398, 21.67], [-0.433, 1.352, 21.668], [-2.289, 8.113, 22.8], [-4.069, 11.673, 22.769], [2.452, 6.923, 22.791], [0.668, 10.478, 22.796], [-5.255, 5.735, 22.788], [-7.041, 9.294, 22.773], [-0.513, 4.551, 22.787], [-3.474, 6.562, 23.271], [-5.261, 10.12, 23.258], [1.267, 5.376, 23.281], [-0.514, 8.936, 23.31], [-2.286, 12.492, 23.275], [-4.076, 16.056, 23.28], [-1.707, 2.999, 23.273], [-0.995, 6.52, 23.256], [-2.774, 10.07, 23.25], [-4.555, 13.642, 23.241], [1.97, 8.888, 23.249], [-3.958, 4.137, 23.263], [-5.739, 7.702, 23.238], [0.786, 2.956, 23.236], [-2.176, 4.962, 23.768], [-3.95, 8.503, 23.766], [-5.734, 12.079, 23.749], [0.786, 7.333, 23.787], [-0.993, 10.889, 23.782], [-2.762, 14.452, 23.76], [-0.403, 1.401, 23.754]]}}, {"contact_face": "(11-1)", "contact_strains_percent": [5.1, 1.1], "area_angstrom2": 69.0, "formula": "As28B47Ga16In16Ni67", "electron_barrier_eV": -0.05, "hole_barrier_eV": 0.57, "interface_energy_J_per_m2": 1.33, "rough_electron_barriers_at_the_semiconductors_upper_and_lower_faces_from_the_field_in_its_middle_eV": [-0.24, 0.14], "k_mesh": [4, 4, 1], "largest_force_eV_per_angstrom": 0.063, "relaxation_settled": true, "thickest_mixed_layer_angstrom": 0.0, "contact_atoms": 114, "contact_atoms_over_3.6_angstrom_from_the_semiconductors": 77, "structure_from_the_learned_potential": {"lattice_angstrom": [[8.308, 0.0, 0.0], [0.0, 8.308, 0.0], [-4.108, -3.672, 36.688]], "species": ["Ni", "Ni", "Ni", "Ni", "Ni", "Ni", "B", "B", "B", "B", "B", "B", "Ni", "Ni", "Ni", "Ni", "B", "B", "B", "B", "B", "Ni", "Ni", "Ni", "Ni", "Ni", "Ni", "Ni", "In", "In", "In", "In", "As", "As", "As", "As", "Ga", "Ga", "Ga", "Ga", "As", "As", "As", "As", "In", "In", "In", "In", "As", "As", "As", "As", "Ga", "Ga", "Ga", "Ga", "As", "As", "As", "As", "In", "In", "In", "In", "As", "As", "As", "As", "Ga", "Ga", "Ga", "Ga", "As", "As", "As", "As", "In", "In", "In", "In", "As", "As", "As", "As", "Ga", "Ga", "Ga", "Ga", "Ni", "Ni", "Ni", "Ni", "Ni", "Ni", "Ni", "Ni", "B", "B", "B", "B", "B", "B", "Ni", "Ni", "Ni", "Ni", "B", "B", "B", "B", "B", "B", "Ni", "Ni", "Ni", "Ni", "Ni", "Ni", "Ni", "Ni", "Ni", "Ni", "Ni", "Ni", "B", "B", "B", "B", "B", "B", "Ni", "Ni", "Ni", "Ni", "B", "B", "B", "B", "B", "B", "Ni", "Ni", "Ni", "Ni", "Ni", "Ni", "Ni", "Ni", "Ni", "Ni", "Ni", "Ni", "B", "B", "B", "B", "B", "B", "Ni", "Ni", "Ni", "Ni", "B", "B", "B", "B", "B", "B", "Ni", "Ni", "Ni", "Ni", "Ni", "Ni"], "cartesian_positions_angstrom": [[0.93, 3.402, -14.239], [5.105, 3.355, -14.214], [5.154, 0.824, -14.114], [3.072, 5.018, -14.101], [7.221, 5.028, -14.073], [1.011, 0.878, -14.018], [7.224, 0.266, -13.747], [3.059, 0.275, -13.748], [4.046, 6.961, -13.457], [8.273, 7.021, -13.493], [5.097, 5.284, -13.456], [0.982, 5.33, -13.447], [1.965, 7.064, -12.876], [6.116, 7.005, -12.851], [7.194, 2.226, -12.985], [2.927, 2.161, -13.014], [4.014, 3.89, -12.541], [0.885, 2.361, -12.525], [8.195, 3.942, -12.456], [5.054, 2.184, -12.493], [6.124, 0.645, -12.264], [6.115, 4.189, -12.02], [1.92, 4.171, -12.037], [4.147, 0.157, -12.005], [8.129, 0.161, -11.944], [4.044, 5.772, -11.797], [8.238, 5.842, -11.814], [4.078, 2.834, -10.885], [2.004, 1.323, -10.566], [1.988, 6.448, -10.316], [6.158, 6.163, -10.285], [6.503, 2.212, -10.24], [4.088, 6.228, -8.673], [8.255, 6.226, -8.656], [4.17, 2.094, -8.688], [0.211, 2.034, -8.66], [-0.037, 0.001, -7.273], [8.352, 4.137, -7.287], [4.133, 0.012, -7.321], [4.158, 4.139, -7.284], [6.199, 8.31, -5.929], [6.253, 4.15, -5.944], [2.065, -0.002, -5.935], [2.099, 4.16, -5.916], [6.231, 6.231, -4.323], [6.231, 2.077, -4.323], [2.077, 6.231, -4.323], [2.077, 2.077, -4.323], [0.0, 6.231, -2.726], [8.308, 2.077, -2.726], [4.154, 6.231, -2.726], [4.154, 2.077, -2.726], [0.0, 0.0, -1.363], [8.308, 4.154, -1.363], [4.154, 0.0, -1.363], [4.154, 4.154, -1.363], [6.231, 8.308, 0.0], [6.231, 4.154, 0.0], [2.077, 0.0, 0.0], [2.077, 4.154, 0.0], [6.231, 6.231, 1.597], [6.231, 2.077, 1.597], [2.077, 6.231, 1.597], [2.077, 2.077, 1.597], [0.0, 6.231, 3.195], [8.308, 2.077, 3.195], [4.154, 6.231, 3.195], [4.154, 2.077, 3.195], [0.0, 0.0, 4.557], [8.308, 4.154, 4.557], [4.154, 0.0, 4.557], [4.154, 4.154, 4.557], [6.233, 8.241, 5.934], [6.229, 4.251, 5.948], [2.079, -0.067, 5.934], [2.075, 4.251, 5.949], [6.274, 2.094, 7.338], [2.119, 2.094, 7.338], [2.059, 6.264, 7.716], [6.213, 6.264, 7.715], [4.196, 1.933, 8.867], [0.042, 1.933, 8.867], [4.138, 6.034, 9.529], [8.291, 6.033, 9.529], [3.989, 0.073, 10.416], [8.144, 0.073, 10.416], [4.163, 3.428, 10.723], [0.008, 3.429, 10.722], [6.166, 6.859, 10.891], [2.011, 6.858, 10.89], [6.236, 3.839, 11.958], [2.081, 3.839, 11.958], [4.174, 5.476, 11.993], [0.019, 5.476, 11.993], [2.088, 1.114, 12.053], [6.243, 1.115, 12.054], [4.175, 0.716, 12.447], [0.021, 0.716, 12.448], [5.216, 7.51, 12.552], [1.062, 7.51, 12.551], [2.065, 5.768, 12.595], [6.219, 5.768, 12.596], [4.179, 2.679, 13.024], [0.024, 2.679, 13.024], [7.297, 7.425, 13.188], [3.143, 7.424, 13.187], [1.01, 4.44, 13.566], [5.164, 4.44, 13.566], [2.045, 2.702, 13.628], [6.199, 2.703, 13.629], [3.079, 1.119, 13.868], [7.233, 1.12, 13.869], [7.243, 4.742, 14.176], [3.089, 4.742, 14.176], [5.188, 0.6, 14.227], [1.034, 0.6, 14.226], [1.039, 6.356, 14.294], [5.193, 6.356, 14.295], [3.079, 2.488, 15.399], [7.234, 2.489, 15.4], [5.194, 4.144, 15.574], [1.04, 4.144, 15.574], [3.09, 8.282, 15.599], [7.243, 8.283, 15.6], [5.203, 7.682, 15.885], [1.049, 7.682, 15.883], [6.222, 6.048, 16.046], [2.07, 6.049, 16.043], [3.105, 4.396, 16.178], [7.257, 4.397, 16.181], [5.226, 1.302, 16.656], [1.072, 1.302, 16.654], [4.091, 6.141, 16.636], [8.244, 6.142, 16.633], [6.206, 3.046, 17.079], [2.053, 3.045, 17.079], [3.096, 1.405, 17.209], [7.251, 1.407, 17.209], [4.11, 8.063, 17.412], [8.262, 8.063, 17.409], [6.222, 7.461, 17.692], [2.07, 7.462, 17.688], [4.108, 3.301, 17.688], [8.262, 3.301, 17.69], [6.215, 4.958, 17.841], [2.065, 4.958, 17.836], [4.124, 1.098, 18.961], [-0.026, 1.094, 18.959], [6.23, 2.756, 19.105], [2.079, 2.756, 19.106], [4.132, 6.889, 19.119], [-0.032, 6.888, 19.112], [6.235, 6.289, 19.406], [2.087, 6.29, 19.396], [7.242, 4.652, 19.599], [3.095, 4.654, 19.597], [4.129, 3.017, 19.719], [-0.026, 3.013, 19.72], [6.254, 8.218, 20.156], [2.102, 8.218, 20.149], [5.126, 4.745, 20.178], [0.966, 4.746, 20.15], [7.23, 1.662, 20.603], [3.074, 1.666, 20.617], [4.107, 0.006, 20.732], [-0.039, 0.006, 20.742], [5.152, 6.667, 20.942], [0.993, 6.674, 20.911], [7.268, 6.081, 21.221], [3.117, 6.077, 21.214], [5.148, 1.931, 21.217], [0.995, 1.913, 21.213], [7.252, 3.574, 21.408], [3.098, 3.576, 21.406]]}, "structure_relaxed_in_r2scan": {"lattice_angstrom": [[8.308, 0.0, 0.0], [0.0, 8.308, 0.0], [-4.11, -3.65, 36.692]], "species": ["Ni", "Ni", "Ni", "Ni", "Ni", "Ni", "B", "B", "B", "B", "B", "B", "Ni", "Ni", "Ni", "Ni", "B", "B", "B", "B", "B", "Ni", "Ni", "Ni", "Ni", "Ni", "Ni", "Ni", "In", "In", "In", "In", "As", "As", "As", "As", "Ga", "Ga", "Ga", "Ga", "As", "As", "As", "As", "In", "In", "In", "In", "As", "As", "As", "As", "Ga", "Ga", "Ga", "Ga", "As", "As", "As", "As", "In", "In", "In", "In", "As", "As", "As", "As", "Ga", "Ga", "Ga", "Ga", "As", "As", "As", "As", "In", "In", "In", "In", "As", "As", "As", "As", "Ga", "Ga", "Ga", "Ga", "Ni", "Ni", "Ni", "Ni", "Ni", "Ni", "Ni", "Ni", "B", "B", "B", "B", "B", "B", "Ni", "Ni", "Ni", "Ni", "B", "B", "B", "B", "B", "B", "Ni", "Ni", "Ni", "Ni", "Ni", "Ni", "Ni", "Ni", "Ni", "Ni", "Ni", "Ni", "B", "B", "B", "B", "B", "B", "Ni", "Ni", "Ni", "Ni", "B", "B", "B", "B", "B", "B", "Ni", "Ni", "Ni", "Ni", "Ni", "Ni", "Ni", "Ni", "Ni", "Ni", "Ni", "Ni", "B", "B", "B", "B", "B", "B", "Ni", "Ni", "Ni", "Ni", "B", "B", "B", "B", "B", "B", "Ni", "Ni", "Ni", "Ni", "Ni", "Ni"], "cartesian_positions_angstrom": [[0.948, 3.388, -14.272], [5.123, 3.35, -14.236], [5.145, 0.824, -14.098], [3.078, 4.973, -14.113], [7.229, 4.994, -14.083], [0.984, 0.857, -13.986], [7.21, 0.256, -13.754], [3.047, 0.252, -13.747], [4.014, 6.935, -13.457], [8.246, 6.996, -13.491], [5.107, 5.261, -13.482], [0.984, 5.316, -13.473], [1.958, 7.021, -12.882], [6.095, 6.978, -12.868], [7.199, 2.213, -12.995], [2.941, 2.156, -13.049], [4.039, 3.863, -12.566], [0.915, 2.37, -12.557], [8.212, 3.918, -12.489], [5.083, 2.202, -12.504], [6.114, 0.626, -12.255], [6.112, 4.189, -12.026], [1.918, 4.164, -12.058], [4.135, 0.132, -12.015], [8.074, 0.106, -11.936], [4.029, 5.744, -11.834], [8.216, 5.81, -11.845], [4.054, 2.806, -10.908], [1.995, 1.258, -10.601], [1.98, 6.398, -10.311], [6.15, 6.175, -10.279], [6.487, 2.226, -10.245], [4.081, 6.248, -8.656], [8.25, 6.244, -8.634], [4.161, 2.131, -8.68], [0.217, 2.037, -8.667], [-0.044, 0.018, -7.267], [8.362, 4.14, -7.298], [4.124, 0.041, -7.334], [4.173, 4.159, -7.284], [6.185, 8.315, -5.921], [6.267, 4.154, -5.928], [2.061, 0.002, -5.921], [2.104, 4.161, -5.904], [6.231, 6.231, -4.323], [6.231, 2.077, -4.323], [2.077, 6.231, -4.323], [2.077, 2.077, -4.323], [0.0, 6.231, -2.726], [8.308, 2.077, -2.726], [4.154, 6.231, -2.726], [4.154, 2.077, -2.726], [0.0, 0.0, -1.363], [8.308, 4.154, -1.363], [4.154, 0.0, -1.363], [4.154, 4.154, -1.363], [6.231, 8.308, 0.0], [6.231, 4.154, 0.0], [2.077, 0.0, 0.0], [2.077, 4.154, 0.0], [6.231, 6.231, 1.597], [6.231, 2.077, 1.597], [2.077, 6.231, 1.597], [2.077, 2.077, 1.597], [0.0, 6.231, 3.195], [8.308, 2.077, 3.195], [4.154, 6.231, 3.195], [4.154, 2.077, 3.195], [0.0, 0.0, 4.557], [8.308, 4.154, 4.557], [4.154, 0.0, 4.557], [4.154, 4.154, 4.557], [6.235, 8.217, 5.935], [6.229, 4.27, 5.923], [2.081, -0.091, 5.935], [2.075, 4.269, 5.922], [6.263, 2.101, 7.313], [2.11, 2.101, 7.314], [2.058, 6.242, 7.749], [6.212, 6.243, 7.75], [4.185, 1.979, 8.825], [0.03, 1.979, 8.824], [4.148, 6.088, 9.567], [8.304, 6.088, 9.568], [3.905, 0.146, 10.399], [8.055, 0.146, 10.397], [4.182, 3.41, 10.734], [0.034, 3.409, 10.733], [6.124, 6.882, 10.911], [1.971, 6.883, 10.911], [6.254, 3.818, 11.984], [2.1, 3.818, 11.985], [4.193, 5.464, 11.993], [0.039, 5.464, 11.994], [2.098, 1.085, 12.054], [6.252, 1.082, 12.054], [4.176, 0.7, 12.437], [0.021, 0.698, 12.435], [5.218, 7.497, 12.596], [1.063, 7.496, 12.596], [2.078, 5.762, 12.608], [6.232, 5.763, 12.607], [4.192, 2.684, 13.035], [0.037, 2.684, 13.035], [7.3, 7.41, 13.212], [3.146, 7.411, 13.21], [1.004, 4.442, 13.577], [5.159, 4.442, 13.576], [2.062, 2.669, 13.623], [6.217, 2.667, 13.621], [3.103, 1.107, 13.87], [7.258, 1.107, 13.87], [7.242, 4.748, 14.167], [3.09, 4.746, 14.165], [5.188, 0.604, 14.217], [1.032, 0.603, 14.216], [1.035, 6.348, 14.311], [5.189, 6.348, 14.31], [3.076, 2.496, 15.384], [7.23, 2.499, 15.384], [5.196, 4.158, 15.592], [1.041, 4.16, 15.593], [3.102, 8.306, 15.614], [7.257, 8.31, 15.617], [5.202, 7.699, 15.888], [1.046, 7.7, 15.888], [6.197, 6.046, 16.075], [2.043, 6.045, 16.074], [3.108, 4.392, 16.189], [7.262, 4.395, 16.192], [5.234, 1.311, 16.64], [1.078, 1.313, 16.636], [4.074, 6.141, 16.628], [8.233, 6.141, 16.636], [6.202, 3.052, 17.075], [2.047, 3.052, 17.076], [3.112, 1.416, 17.189], [7.269, 1.422, 17.19], [4.118, 8.061, 17.41], [8.27, 8.063, 17.414], [6.214, 7.443, 17.68], [2.058, 7.45, 17.682], [4.099, 3.285, 17.676], [8.254, 3.291, 17.681], [6.207, 4.953, 17.851], [2.064, 4.955, 17.851], [4.129, 1.101, 18.947], [-0.021, 1.102, 18.947], [6.237, 2.767, 19.114], [2.085, 2.769, 19.116], [4.144, 6.896, 19.121], [-0.025, 6.902, 19.128], [6.226, 6.286, 19.404], [2.077, 6.292, 19.398], [7.221, 4.64, 19.618], [3.07, 4.646, 19.622], [4.132, 3.015, 19.714], [-0.021, 3.014, 19.718], [6.257, 8.216, 20.128], [2.114, 8.219, 20.143], [5.112, 4.738, 20.196], [0.949, 4.744, 20.171], [7.22, 1.656, 20.59], [3.069, 1.666, 20.606], [4.132, 0.011, 20.7], [-0.022, 0.014, 20.723], [5.153, 6.654, 20.943], [0.995, 6.67, 20.915], [7.231, 6.056, 21.219], [3.096, 6.059, 21.202], [5.134, 1.918, 21.192], [0.982, 1.903, 21.194], [7.246, 3.559, 21.418], [3.09, 3.566, 21.414]]}}], "notes_on_the_results": {"notes": ["at electron barriers under 0.17 eV the Fermi level is inside r²SCAN's own conduction band, whose electrons may hold the barrier up", "the search could add or remove atoms at the chemical potentials given, as if from a reservoir, and the interface energy includes what that gained; had the two crystals been their only source, with pure elements left over or the alloy's proportions shifted, the same cells would give 1.60 J/m², or less if those elements reacted in turn", "along (001) this ordered alloy is a stack of pure planes, and the search tried only three of each face's four endings, so which parent compound's layer meets the contact, and a surplus of up to a plane, may come from that limit or from only a slight preference", "the calculated gap is 0.2 to 0.4 eV narrower than the measured one"]}, "run_times": ["structure search with the learned potential PET-MAD, 2 runs (174 to 306 atoms): 958 to 1,694 s each on 16 vCPUs (AMD EPYC).", "r²SCAN relaxation in our DFT code (306 atoms): 417 s on 60 vCPUs (Intel Xeon).", "r²SCAN single point in our DFT code (306 atoms): 3,590 s on 60 vCPUs (Intel Xeon).", "r²SCAN relaxation in our DFT code (174 atoms): 328 s on 16 vCPUs (Intel Xeon).", "r²SCAN single point in our DFT code (174 atoms): 483 s on 16 vCPUs (AMD EPYC)."]}